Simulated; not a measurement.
{"formula": "Cu3NbSeS3", "space_group": "R3m", "property": "Raman spectrum", "method": {"name": "harmonic modes at Γ, from force constants, Born charges and Raman tensors by perturbation theory in r²SCAN, with Placzek's formula for a powder's areas at 532 nm and 300 K, off resonance", "program": "The DFT code, with our own scripts for the modes, their symmetries and their areas", "known_error": "In our tests on 40 insulators, half of 110 measured Raman lines were met within 1.4%, and nine in ten within 7%; the line of largest area was the one that is measured strongest in 8 of 10 crystals (whose spectra we took from memory), and no efficiency was set against a measured one."}, "notes": ["Strongest means of largest area. Widths aren't calculated, and a narrow line may stand taller.", "Only a few kinds of bond are examined in naming a mode's motion, so it may also stretch others.", "Copper's filled 3d levels lie too high in r²SCAN, which often makes the gap far too narrow, so the electrons' response may be several times too large.", "Stability away from Γ wasn't calculated.", "The remaining notes are on the crystal's structure and ground state.", "r²SCAN puts Cu's and Ag's filled d levels too high, so such a compound's gap is typically 0.6 to 1.1 eV too narrow, and can close."], "caution": "Some of these results are doubtful; see the notes after them.", "structure": {"cell": {"a": 7.885, "c": 9.412}, "sites": [["Cu", "9b", 0.1637, 0.8363, 0], ["Nb", "3a", 0, 0, 0.1705], ["Se", "3a", 0, 0, 0.4296], ["S", "9b", 0.1743, 0.8257, 0.7528]], "relaxed_in": "r²SCAN", "starting_structure": "a calculated one from the Open Quantum Materials Database"}, "values": {"lines_allowed_by_symmetry": 12, "strongest_line_cm-1": 416, "strongest_line_percent_of_area": 27, "strongest_line_efficiency_1e-9_per_cm_per_sr": 1200, "total_efficiency_1e-9_per_cm_per_sr": 4400, "lines": [{"frequency_cm-1": 85, "symmetry": "E", "area_percent_of_strongest": 1, "kinetic_energy_and_motion": "Cu 81%"}, {"frequency_cm-1": 124, "symmetry": "A1", "area_percent_of_strongest": 22, "kinetic_energy_and_motion": "Cu 79%, Nb 17%"}, {"frequency_cm-1": 130, "symmetry": "E", "area_percent_of_strongest": 39, "kinetic_energy_and_motion": "Cu 75%, Nb 21%"}, {"frequency_cm-1": 157, "symmetry": "E", "area_percent_of_strongest": 22, "kinetic_energy_and_motion": "Se 70%, Cu 26%"}, {"frequency_cm-1": 173, "symmetry": "A1", "area_percent_of_strongest": 14, "kinetic_energy_and_motion": "Cu 50%, Se 34%"}, {"frequency_cm-1": 191, "symmetry": "E", "area_percent_of_strongest": 14, "kinetic_energy_and_motion": "Cu 58%, Nb 23%, S 19%"}, {"frequency_cm-1": 240, "symmetry": "E", "area_percent_of_strongest": "<1", "kinetic_energy_and_motion": "S 83%; stretches Cu–S"}, {"frequency_cm-1": 249, "symmetry": "A1", "area_percent_of_strongest": 6, "kinetic_energy_and_motion": "S 71%, Cu 24%; stretches Cu–S"}, {"frequency_cm-1": 264, "symmetry": "E", "area_percent_of_strongest": 72, "kinetic_energy_and_motion": "S 97%; stretches Cu–S"}, {"frequency_cm-1": 312, "symmetry": "A1", "area_percent_of_strongest": 72, "kinetic_energy_and_motion": "Se 40%, Nb 40%, S 16%"}, {"frequency_cm-1": 416, "symmetry": "A1", "area_percent_of_strongest": 100, "kinetic_energy_and_motion": "S 84%; stretches Nb–S"}, {"frequency_cm-1": 428, "symmetry": "E", "area_percent_of_strongest": 3, "kinetic_energy_and_motion": "S 67%, Nb 31%; stretches Nb–S"}], "optical_modes_by_where_symmetry_allows_them": {"Raman and infrared": "5A1 + 7E", "neither Raman nor infrared": "2A2"}, "mean_electronic_permittivity": 6.35}, "ground_state": {"method": "r²SCAN", "program": "dft", "energy_above_hull_meV_per_atom": 0, "magnetic_order": "none"}, "notes_on_the_results": {"notes": ["The line at 264 cm⁻¹ is 72% as strong as the strongest, so the calculation's error could make them change places.", "In the vibration at 416 cm⁻¹, with the largest move of an atom taken as 0.1 Å, the first-order changes of length include +0.11 Å for Nb–S (2.31 Å long), +0.03 Å for Cu–S (2.33 to 2.35 Å long) and −0.05 Å for Nb–Se (2.44 Å long).", "With a least direct gap of only 2.18 eV in r²SCAN, the Raman strengths are rough, and in our test a gap of 1.2 eV gave ZnO the wrong strongest line. They grow fast as a gap narrows, so any error in the gap shows in them, and a laser of 2.33 eV that is near the real gap, or above it, gives other strengths, by resonance.", "Polar modes are given at their transverse frequencies, with only the Raman area that is scattered within about 15 cm⁻¹ of those. Their longitudinal and oblique waves scatter at other frequencies, up to 437 cm⁻¹, and are left out of the lines, the total and the shares."]}, "run_times": {"this_property": ["r²SCAN DFPT Γ-point phonons, permittivity and Born charges with their ground state (8 atoms, 108 k-points, further k-points of its own for the field's response): 32 s on 16 vCPUs (AMD EPYC).", "r²SCAN DFPT Raman tensors and χ⁽²⁾ with their ground state (8 atoms, 4×4×4 k-mesh, 6×6×6 k-mesh for the density and further k-points of its own for the field's response): 1.8 min on 16 vCPUs (Intel Xeon).", "Together these used 37 vCPU-minutes."]}}